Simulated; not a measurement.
{"what": "The least recoil energy that knocks F off a surface, as in sputtering and in the ion step of plasma atomic layer etching", "surface": "bare Al(100), then modified (added F: 24 in the cell, or 18.9 per nm²)", "kick": "It's given to the F atom, along the outward normal.", "series": "Other records change the material, its ending, the modifier, its coverage, the kicked atoms or the angle.", "method": "Born–Oppenheimer molecular dynamics in plane-wave PAW DFT, with r²SCAN in VASP, a cutoff of 400 eV and no dipole correction. It has a shifted 2×2 mesh, Gaussian smearing of 0.2 eV, whose free energy it follows, and the PAW files Al and F.", "search": "The kicked atoms are given one common velocity, and the rest start still, at 0 K. Velocity Verlet moves them on VASP's forces, with no thermostat and a time step that keeps each move under about 0.1 Å. As bonds stretch, the electrons are solved again from spin-polarised starts, and a lower state is taken. A trial near the threshold then goes back to about where that state became the lower. The energy that it still gains is added to the outward motion of the kicked atoms and their ligands. A trial ends once the leading atom has turned back, or has come clear, with whatever it carries, by 2.5 Å more than the covalent radii's sum and at least 4 Å, or by 0.8 Å less once it's over the whole slab and pulled by under 0.2 eV/Å. One that does neither in 1.6 ps or 700 steps, or that nears the slab's next image, counts as not leaving. One that is clear counts as leaving if it has energy to spare. That is its kinetic energy along the normal, less the binding that remains and the numerical drift of the total energy, of which a hot molecule, or one with atoms that weren't kicked, is charged only its rise's share. The binding comes from the slab and the fragment calculated apart, each neutral and as it stands. Kicks are tried until one that takes it off and one that doesn't lie within 6%. That assumes that a stronger kick never does less, which can fail where the atom runs into others or can take them with it. Where that seemed likely, a weaker kick was tried too.", "limits": "This is one site and one direction, and counts only the first flight. What leaves is taken to be neutral, and the electrons stay in their lowest state that was found. Their total spin is free to change, which a real flight may be too quick for, and would then cost more. There are no vibrations, which would spread the threshold, and no spin–orbit coupling, which would lower it for a heavy open-shell atom. It isn't the ion energy at which sputtering begins, since an ion passes on only part of its energy, and that has to be turned outwards.", "check_against_measurements": "Three thresholds in r²SCAN were checked against electron-beam damage. A threshold's largest part is the energy to free an atom, which was checked by 24 elements' cohesive energies, without zero-point or spin–orbit terms. In r²SCAN those are a mean of 0.36 eV (6%) off, and the differences between elements 0.51 eV (25%), of which 94% have the right sign. The three thresholds meet the marks that were set beforehand, but those differences miss theirs, of 20%, so a comparison between elemental solids is rough. Its bonds to other elements weren't checked.", "slab": "Al₈₀F₂₄, over 127 Å². The slab was cut from the bulk crystal, with 5 atomic layers. The lowest 2 are held at the bulk's places. The modified layer is the lowest, in r²SCAN+rVV10 in our DFT code, of those that learned potentials proposed after 21,923 trial structures. A plasma leaves a layer that is less ordered, and often thicker. Its lattice is r²SCAN+rVV10's, from our DFT code. Its free atoms were relaxed in r²SCAN in VASP, to a largest force of 0.03 eV/Å.", "threshold_in_r²SCAN": {"eV": 8.92, "between_eV": [8.602, 9.075], "found": "where the spare energy vanishes, by interpolation", "the_F_leaves_just_above_it_as": "F", "ratio_to_the_frozen_removal_energy": 1.24}, "the_kicked_atoms": {"about": "In r²SCAN, before the kick. Bonds are judged by distance, up to 1.25 times the covalent radii's sum, but none is counted between a compound's cations, and only one for an H on a non-metal. Bader's charges scatter by about 0.1 e between like atoms.", "kicked_mass_Da": 19.0, "depth_of_the_F_under_the_highest_atom_Å": 0.01, "bonds_to_the_rest_Å": {"F–Al": [1.64]}, "Bader_charges_e": {"the_kicked_F": -0.84, "mean_of_the_atoms_that_hold_it": {"Al": 2.54}}}, "frozen_removal_energy": {"about": "The energy to take the kicked atoms far away with every atom frozen, theirs and the slab's, as single points on the r²SCAN structure. The slab and the free atoms are each neutral, and each the lowest that a few starting spins led to. The other methods start from r²SCAN's electronic states, and only rVV10 has long-range dispersion. Nothing relaxes, so it's more than a desorption energy.", "eV": {"r²SCAN": 7.22, "r²SCAN+rVV10": 7.25, "PBEsol": 7.41, "RPBE": 6.91}, "the_methods": "agree that it costs energy", "spread_eV": 0.5, "spread_%_of_r²SCAN's": 6.9, "moments_in_r²SCAN_μB": {"free F": 1, "the slab that is left": 0.86}, "note": "The slab that is left has 0.8 μB in PBEsol and 0.9 μB in RPBE."}, "trials_in_r²SCAN": [{"kick_eV": 8.602, "outcome": "F comes clear, but would fall back", "after_fs": 84, "steps_calculated": 51, "highest_rise_Å": 3.76, "kinetic_energy_along_the_normal_eV": 0.63, "binding_that_remains_eV": 1.02, "spare_eV": -0.42, "gained_by_changes_of_spin_state_eV": 0.02, "drift_of_the_total_energy_%_of_the_kick": 0.3}, {"kick_eV": 9.075, "outcome": "F leaves", "after_fs": 57, "steps_calculated": 43, "highest_rise_Å": 3.31, "kinetic_energy_along_the_normal_eV": 1.47, "binding_that_remains_eV": 1.19, "spare_eV": 0.2, "gained_by_changes_of_spin_state_eV": 0.01, "drift_of_the_total_energy_%_of_the_kick": 0.9}, {"kick_eV": 10.41, "outcome": "F leaves", "after_fs": 46, "steps_calculated": 40, "highest_rise_Å": 3.31, "kinetic_energy_along_the_normal_eV": 3.06, "binding_that_remains_eV": 1.1, "spare_eV": 1.95, "gained_by_changes_of_spin_state_eV": 0.03, "drift_of_the_total_energy_%_of_the_kick": 0.1}], "the_slowest_flight_that_left": {"about": "In r²SCAN, after the kick of 9.075 eV. The rise, the kinetic energy and the pull are along the normal, for the centre of mass of the kicked atoms with any ligands that hung on them, less any that have broken away. Their moment is that within the PAW spheres, which hold only part of it.", "columns": ["fs", "rise_Å", "kinetic_energy_eV", "the_cell's_potential_energy_eV", "pull_back_eV_per_Å", "moment_μB"], "rows": [[5.75, 0.54, 7.73, 1.28, 3.83, 0.0], [12.21, 1.07, 5.66, 3.05, 3.75, 0.0], [18.4, 1.5, 4.15, 4.25, 3.17, 0.0], [27.13, 2.01, 2.75, 5.43, 2.11, 0.24], [37.36, 2.51, 1.98, 6.21, 1.18, 0.35], [50.8, 3.07, 1.55, 6.56, 0.47, 0.4]], "hardest_pull_eV_per_Å": 3.99, "at_a_rise_of_Å": 0.71, "as_F_comes_clear": {"angle_from_the_normal_deg": 29, "kinetic_energy_of_its_sideways_motion_eV": 0.44, "kinetic_energy_of_the_slab_eV": 0.6, "largest_move_of_an_atom_of_the_slab_Å": 0.63}}, "least_energy_of_a_particle_that_could_give_the_kick": {"about": "By the kinematics of one elastic head-on collision, from the r²SCAN threshold. They hold only for one direct hit from behind the atom, as by an electron that has crossed a thin foil, and aren't thresholds for a plasma's ions.", "an_ion_eV": {"He": 15.5, "Ne": 8.93, "Ar": 10.2, "Kr": 14.8, "Xe": 20.2}, "an_electron_keV": 72.2}, "tests_of_the_method": {"The frozen removal energy in r²SCAN on a Γ-centred 3×3 mesh": {"eV": 7.22, "difference_eV": 0.0, "difference_%": 0.0}, "The frozen removal energy in r²SCAN with harder or semicore PAW files at 600 eV": {"eV": 7.22, "difference_eV": -0.01, "difference_%": -0.1}}, "structure": {"about": "In Å, with atoms counted from 0.", "cell": [[11.281, 0.0, 0.0], [0.0, 11.281, 0.0], [0.0, 0.0, 26.0]], "symbols": ["Al", "Al", "Al", "Al", "Al", "Al", "Al", "Al", "Al", "Al", "Al", "Al", "Al", "Al", "Al", "Al", "Al", "Al", "Al", "Al", "Al", "Al", "Al", "Al", "Al", "Al", "Al", "Al", "Al", "Al", "Al", "Al", "Al", "Al", "Al", "Al", "Al", "Al", "Al", "Al", "Al", "Al", "Al", "Al", "Al", "Al", "Al", "Al", "Al", "Al", "F", "F", "F", "F", "F", "Al", "Al", "Al", "Al", "Al", "Al", "Al", "Al", "Al", "Al", "Al", "Al", "Al", "Al", "Al", "Al", "Al", "Al", "Al", "Al", "Al", "F", "F", "F", "F", "F", "F", "F", "F", "F", "Al", "Al", "Al", "Al", "Al", "Al", "F", "F", "F", "F", "Al", "Al", "Al", "F", "F", "F", "F", "F", "F"], "positions": [[1.41, 1.41, 2.0], [1.41, 4.23, 2.0], [1.41, 7.051, 2.0], [1.41, 9.871, 2.0], [4.23, 1.41, 2.0], [4.23, 4.23, 2.0], [4.23, 7.051, 2.0], [4.23, 9.871, 2.0], [7.051, 1.41, 2.0], [7.051, 4.23, 2.0], [7.051, 7.051, 2.0], [7.051, 9.871, 2.0], [9.871, 1.41, 2.0], [9.871, 4.23, 2.0], [9.871, 7.051, 2.0], [9.871, 9.871, 2.0], [2.82, 2.82, 3.994], [2.82, 5.64, 3.994], [2.82, 8.461, 3.994], [2.82, 0.0, 3.994], [5.64, 2.82, 3.994], [5.64, 5.64, 3.994], [5.64, 8.461, 3.994], [5.64, 0.0, 3.994], [8.461, 2.82, 3.994], [8.461, 5.64, 3.994], [8.461, 8.461, 3.994], [8.461, 0.0, 3.994], [0.0, 2.82, 3.994], [0.0, 5.64, 3.994], [0.0, 8.461, 3.994], [0.0, 0.0, 3.994], [4.228, 4.209, 6.095], [4.228, 6.971, 6.092], [4.215, 9.896, 6.015], [4.222, 1.448, 6.08], [7.053, 4.209, 6.095], [7.053, 6.971, 6.092], [7.067, 9.896, 6.015], [7.061, 1.449, 6.078], [8.447, 5.58, 8.183], [5.64, 8.515, 7.982], [5.642, 2.781, 8.172], [11.279, 5.594, 8.159], [8.434, 8.448, 7.94], [7.023, 7.166, 9.989], [12.924, 9.697, 10.004], [8.44, 6.044, 12.94], [4.244, 7.171, 9.991], [5.634, 1.064, 10.389], [2.813, 3.895, 11.543], [7.224, 6.558, 11.704], [9.67, 6.425, 11.687], [2.82, 2.544, 13.448], [8.462, 7.242, 14.059], [9.863, 4.205, 6.083], [9.881, 6.997, 6.097], [9.878, 9.904, 6.053], [9.886, 1.421, 6.131], [12.7, 4.205, 6.084], [12.681, 6.996, 6.097], [12.685, 9.904, 6.052], [12.678, 1.421, 6.131], [14.11, 5.581, 8.185], [11.283, 8.529, 8.018], [11.283, 0.035, 8.24], [11.282, 2.832, 8.182], [16.917, 5.584, 8.198], [14.127, 8.449, 7.938], [14.128, 0.015, 8.117], [14.092, 2.815, 8.116], [12.648, 7.078, 9.997], [14.109, 6.047, 12.948], [9.904, 7.081, 9.989], [11.282, 0.732, 10.808], [12.674, 3.293, 12.592], [12.871, 6.424, 11.7], [11.278, 4.031, 11.673], [12.51, 1.85, 11.55], [9.658, 4.811, 13.507], [12.897, 4.81, 13.519], [14.092, 7.242, 14.071], [4.036, 6.563, 11.705], [11.277, 2.728, 13.615], [4.063, 4.813, 13.437], [5.643, -0.004, 7.958], [8.436, 0.015, 8.117], [8.473, 2.815, 8.116], [9.644, -1.579, 10.001], [4.236, 3.249, 12.558], [7.036, 3.246, 12.558], [4.379, 1.78, 11.525], [5.637, 3.96, 11.613], [6.89, 1.776, 11.526], [5.636, 2.709, 13.586], [18.256, 9.887, 10.003], [15.593, -1.389, 10.004], [9.88, 3.29, 12.587], [8.456, 3.891, 11.54], [8.454, 2.542, 13.446], [10.081, -0.546, 11.411], [7.21, 4.81, 13.438], [12.487, -0.543, 11.408], [10.048, 1.847, 11.548]], "held_atoms": [0, 1, 2, 3, 4, 5, 6, 7, 8, 9, 10, 11, 12, 13, 14, 15, 16, 17, 18, 19, 20, 21, 22, 23, 24, 25, 26, 27, 28, 29, 30, 31], "kicked_atoms": [54], "direction_of_the_kick": [0, 0, 1], "moves_of_over_0.2_Å_by_the_end_of_the_trial_at_9.075_eV": {"Al 47": [0.0, 0.19, 0.6], "F 51": [0.05, 0.24, 0.25], "F 52": [-0.06, 0.23, 0.25], "F 54": [-0.02, -0.9, 3.31]}}, "run_times": ["r²SCAN relaxation in VASP (104 atoms): 2,186 s on 32 vCPUs (Intel Xeon).", "single point in VASP (r²SCAN), 9 runs (103 to 104 atoms): 293 to 2,853 s each on 32 vCPUs (AMD EPYC, Intel Xeon).", "single points of a free atom or molecule in VASP, in several spin states (r²SCAN), 2 runs (1 atoms): 45 to 84 s each on 16 vCPUs (AMD EPYC).", "a leg of a r²SCAN trajectory in VASP, 7 runs (104 atoms): 2,401 to 9,830 s each on 32 vCPUs (AMD EPYC, Intel Xeon).", "single points in VASP (r²SCAN, r²SCAN+rVV10, PBEsol, RPBE), 2 runs (103 to 104 atoms): 573 to 962 s each on 32 vCPUs (AMD EPYC).", "single points of a free atom or molecule in VASP, in several spin states (r²SCAN, r²SCAN+rVV10, PBEsol, RPBE) (1 atoms): 59 s on 16 vCPUs (AMD EPYC).", "r²SCAN single point in VASP, with Bader's charges by critic2 (104 atoms): 438 s on 32 vCPUs (Intel Xeon)."]}